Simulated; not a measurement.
{"formula": "InAtBr", "space_group": "Cm", "property": "effective masses", "method": {"name": "r²SCAN+rVV10 without spin–orbit coupling or phonons, as the bare bands' conductivity masses, averaged over each edge's carriers at 300 K", "program": "The DFT code and BoltzTraP2 26.3.1", "known_error": "Without spin–orbit coupling, masses in compounds of Tl, Pb, Bi, Po or At can be far off, and in our tests on two lead chalcogenides were about four times the measured ones or more."}, "notes": ["A carrier's mass is the harmonic mean over directions.", "The distance to the next band is the least at one k-point, among the states within 0.1 eV of the edge.", "Spin–orbit coupling on its heavy atoms can change the masses markedly.", "Coordinates of k are in the reciprocal axes of the conventional cell.", "The remaining notes are on the crystal's structure and ground state.", "Nearly all the compounds of At from which the hull is built are copies of like elements' compounds, so a missing competing phase is likelier than usual.", "Spin–orbit coupling, left out unless a result names it, is strong in At. In our r²SCAN tests it raised four astatides' formation energies by 0.2 eV per At atom, lowered KAtF₄'s by as much, and narrowed the astatides' gaps by up to 0.9 eV.", "The gap in r²SCAN+rVV10 is typically 20 to 30% too narrow, by our tests.", "With spin–orbit coupling a gap in r²SCAN+rVV10 is usually too narrow, so it needn't be nearer the real one than the gap without."], "caution": "The crystal's structure or ground state is in some doubt; see the notes after the results.", "values": {"electron_mass_mₑ": 0.98, "electron_masses_by_direction_mₑ": {"along b": 0.66, "at 2° from a": 1.1, "at 2° from the normal to the ab plane": 1.5}, "electron_density_of_states_mass_mₑ": 1.5, "effective_density_of_conduction_states_at_300_K_per_cm3": 4.6e+19, "conduction_bottom_at": "near k = (0.5, 0.01, 0)", "distance_to_the_next_conduction_band_eV": 1.04, "hole_mass_mₑ": 1.5, "hole_masses_by_direction_mₑ": {"at 16° from a": 1.1, "along b": 1.5, "at 16° from the normal to the ab plane": 2.6}, "hole_density_of_states_mass_mₑ": 2.3, "effective_density_of_valence_states_at_300_K_per_cm3": 8.5e+19, "valence_top_at": "near k = (1, 0.13, −0.5)", "distance_to_the_next_valence_band_eV": 0.32}, "structure": {"cell": {"a": 8.949, "b": 11.138, "c": 6.203, "beta": 128.73}, "sites": [["In", "2a", 0, 0, 0], ["In", "2a", 0.4647, 0, 0.9487], ["At", "4b", 0.1969, 0.212, 0.0804], ["Br", "2a", 0.6441, 0, 0.586], ["Br", "2a", 0.9658, 0, 0.3841]], "relaxed_in": "r²SCAN+rVV10", "starting_structure": "a guess, made by putting other elements into another crystal's structure, with its cell estimated from like compounds, by learned potentials and a fit to DFT's volumes"}, "ground_state": {"method": "r²SCAN+rVV10", "program": "dft", "energy_above_hull_meV_per_atom": 36, "magnetic_order": "none"}, "notes_on_the_results": {"notes": ["The remaining notes are on the crystal's structure and ground state.", "The crystal's relaxation moved far from the starting structure.", "The crystal's relaxation began in space group P1 with 6 atoms in the primitive cell, and ended within 0.03 Å of the higher symmetry of space group Cm."]}, "run_times": {"this_property": ["r²SCAN+rVV10 single point with band energies, 5 runs (6 atoms, 45 k-points): from 27 s (bands at 128 k-points) to 68 s (bands at 320 k-points) on 16 vCPUs (Intel Xeon), summing to 3.8 min.", "r²SCAN+rVV10 single point with band energies (6 atoms, 45 k-points, bands at 2 k-points): 54 s on 4 vCPUs (Intel Xeon).", "BoltzTraP2, band interpolation and Boltzmann transport (6 atoms, 3 bands, 633 irreducible k-points): 8 s on 4 vCPUs (Intel Xeon).", "Together these used 65 vCPU-minutes."]}}